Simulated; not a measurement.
{"formula": "TiB2", "space_group": "P6/mmm", "property": "dilute substitutional solute", "of": {"solute": "Y", "on_the_site_of": "Ti"}, "method": {"name": "r²SCAN supercell, relaxed in a fixed cell and corrected for its strain", "program": "dft", "known_error": "In pure non-magnetic metals, plain r²SCAN missed 22 measured heats of solution by 0.13 eV on average and up to 0.5, 32 changes of volume by 0.6 Å³ and up to 3.8, with transition metals' the worst, and 18 bindings with a vacancy by 0.07 eV and up to 0.2, and all three heats at saturation were 0.3 to 0.7 eV too high; no compound was checked."}, "notes": ["One atom of Y took the place of one of Ti in a supercell of 81 atoms that repeats every 9.6 Å, and the atoms were relaxed in the fixed cell.", "No site between the atoms was calculated. Each relaxation kept its starting symmetry, so a lower form with less would have been missed. Zero-point motion and the entropy of vibrations are left out.", "In a compound the vacancy that binds most strongly may be a rare one, and the commonest may bind much less, or be repelled."], "caution": "Some of these results are doubtful; see the notes after them.", "structure": {"cell": {"a": 3.025, "c": 3.222}, "sites": [["Ti", "1a", 0, 0, 0], ["B", "2d", "1/3", "2/3", 0.5]], "relaxed_in": "r²SCAN", "starting_structure": "a measured one from the Crystallography Open Database"}, "values": {"replaces": "Ti", "heat_of_solution_from_its_element_eV": -0.46, "chemical_potential_of_the_replaced_atom_for_that_heat_from_its_element_eV": -3.35, "heat_of_solution_at_saturation_eV": 1.43, "change_of_volume_Å3_per_solute_atom": 10.0, "strongest_binding_with_a_neighbouring_vacancy_eV": 0.14, "that_vacancy_is_of": "B"}, "ground_state": {"method": "r²SCAN", "program": "dft", "energy_above_hull_meV_per_atom": 0, "magnetic_order": "none"}, "notes_on_the_results": {"notes": ["Its heat of solution on Ti is −0.46 eV, counted from hcp Y (space group P6_3/mmc, ferromagnetic in r²SCAN, unlike the real metal; the moments lower it by about 40 meV per atom), so dissolving it gives off heat. That is for the growth of the host that favours the solute most, with a chemical potential, counted from the element at 0 K, of −3.35 eV for Ti, in equilibrium with elemental B. At saturation the heat on Ti is 1.43 eV, with chemical potentials, counted from the elements at 0 K, of 0.00 eV for Y and −1.46 eV for Ti, in equilibrium with solid YB₂ from the Materials Project. The higher that is, the less dissolves there. The other elements' sites weren't calculated, and may be cheaper.", "Relaxing moves the nearest atoms: 12 B by 0.07 Å outwards on average. By the cell's stress and the host's bulk modulus, each atom of Y would swell the crystal by 10.0 Å³, or 118% of a mean atom's volume. For the fixed cell's strain, 0.08 eV has been taken off its energy there. For so large a misfit, larger cells changed the heats by up to 0.2 eV in our tests. No moment was put on the solute.", "Its binding energy with a vacancy of B at 2.38 Å is 0.14 eV, so they attract. There the Y moves 0.15 Å towards the empty site. With other neighbours it is −0.18 eV for Ti at 3.02 Å and −0.27 eV for Ti at 3.22 Å. Each is counted from the solute and the vacancy in cells of their own, with every cell corrected for its strain."]}, "run_times": {"this_property": ["Choice of a supercell: 2 s on 16 vCPUs (Intel Xeon).", "r²SCAN single point, 15 runs: from 9 s (3 atoms, 5,832 k-points) to 5.0 min (80 atoms, 6×6×6 k-mesh) on 16 vCPUs (AMD EPYC), summing to 17 min.", "r²SCAN relaxation in a fixed cell, 12 runs (3×3×3 k-mesh): from 13 s (81 atoms, 4 steps) to 79 s (80 atoms, 6 steps) on 16 vCPUs (AMD EPYC), summing to 6.9 min.", "Together these used 6.3 vCPU-hours.", "Its runs, timed or not, include those on the perfect crystal, but not any shared ones behind its elements' energies and its competing phases."]}}